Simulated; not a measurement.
{"formula": "MgMn(SeO4)2", "space_group": "I-4m2", "property": "magnetic ground state among collinear orders", "method": {"name": "r²SCAN+U (U = 1.7 eV on Mn)", "program": "dft", "known_error": "On oxides and halides with a U in our tests, it told rightly whether a magnet has a net moment or is an antiferromagnet in 158 of 184, missed measured ordered moments by 0.3 μB on average, and gave an order to 10 of 11 that really have none. Its competing phases and elements may have used one too. Put on one zero, their energies agreed within 0.13 meV per atom in nine of ten, but about one magnetic run in fifty ended in another state."}, "notes": ["The moments are spins alone, and a site's is that within a sphere whose radius is about 0.4 of its atom's shortest bond.", "In our tests on oxides of divalent Mn or Ni, the gap in r²SCAN with a U was mostly too narrow, by up to 1.8 eV."], "caution": "Some of these results are doubtful; see the notes after them.", "values": {"magnetic_order": "antiferromagnetic", "kind_of_order_is_decided_in_this_method": true, "net_moment_μB_per_formula_unit": 0.0, "site_moments_μB": {"Mn": [4.33, -4.33]}, "list_of_orders": [{"order": "the ground state's order (spins opposed in half of the Mn–Mn pairs at 5.71 Å, none at 6.08 Å and all at 6.83 Å)", "energy_meV_per_magnetic_atom": -6.9}, {"order": "spins opposed in half of the Mn–Mn pairs at 5.71 Å, all at 6.08 Å and all at 6.83 Å", "energy_meV_per_magnetic_atom": -6.8}, {"order": "spins opposed in half of the Mn–Mn pairs at 5.71 Å, all at 6.08 Å and half at 6.83 Å", "energy_meV_per_magnetic_atom": -3.9}, {"order": "spins opposed in all of the Mn–Mn pairs at 5.71 Å, none at 6.08 Å and none at 6.83 Å", "energy_meV_per_magnetic_atom": -2.0}, {"order": "parallel spins", "energy_meV_per_magnetic_atom": 0}]}, "structure": {"cell": {"a": 6.832, "c": 6.079}, "sites": [["Mg", "2a", 0, 0, 0], ["Mn", "2c", 0, 0.5, 0.25], ["Se", "2b", 0, 0, 0.5], ["Se", "2d", 0, 0.5, 0.75], ["O", "8i", 0.1836, 0, 0.6754], ["O", "8i", 0.3134, 0, 0.079]], "relaxed_in": "r²SCAN+U (U = 1.7 eV on Mn)", "starting_structure": "a calculated one from the Alexandria database"}, "ground_state": {"method": "r²SCAN+U", "program": "dft", "energy_above_hull_meV_per_atom": 98}, "notes_on_the_results": {"notes": ["By their coarse meshes of k-points, the list's energies can be several meV off.", "Spins are opposed in half of the Mn–Mn pairs at 5.71 Å and in none at 6.08 Å. The spins form alternating (110) layers, 4.8 Å apart.", "This is the lowest state found from five collinear starts. The list's distances and energies, per Mn, are from rougher runs with fewer k-points, on the structure relaxed from parallel spins. With the full k-points, and relaxed only where that promised a gain, this state lies 6.9 meV per Mn below parallel spins. Relaxing this order promised next to no gain, so its structure is the one to which the parallel start relaxed."]}}